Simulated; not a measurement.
{"formula": "CaMg(AsO4)F", "space_group": "C2/c", "property": "refractive index and optical absorption", "method": {"name": "r²SCAN by independent particles, moved to HSE06's gap, without excitons, local fields, phonons or spin–orbit coupling", "program": "dft", "known_error": "In our tests on 54 crystals with direct gaps over 1.2 eV, it missed the refractive index measured below the gap by 3% on average, while Abbe numbers were about a quarter too high, and absorption near the edge was often only half the measured."}, "notes": ["The onsets share the error of HSE06's gap. In our tests on 19 crystals other than halides to which it gave over 6 eV, HSE06 missed the measured gap, mostly an edge of absorption, by 0.65 eV on average, and was usually too narrow.", "The remaining notes are on the crystal's structure and ground state.", "The gap in r²SCAN is typically 20 to 30% too narrow, by our tests."], "values": {"refractive_index_at_long_wavelengths": 1.67, "electronic_permittivity": 2.78, "refractive_index_at_589_nm": 1.68, "refractive_index_at_589_nm_by_polarisation": {"perpendicular to the bc plane": 1.66, "along c": 1.69, "along b": 1.7}, "birefringence_at_long_wavelengths": 0.032, "birefringence_at_589_nm": 0.034, "abbe_number": 63, "onset_of_direct_absorption_at_1_per_μm_eV": 6.74, "onset_above_band_gap_eV": 0.43, "onset_of_direct_absorption_at_10_per_μm_eV": 7.18, "direct_absorption_at_589_nm_per_μm": 0, "efficiency_of_an_ideal_solar_cell_0.5_μm_thick_by_direct_absorption_percent": 0.0}, "measured": ["Measured: refractive index 1.66 (tilasite, single crystal, at 589 nm, single listed index)."], "structure": {"cell": {"a": 6.698, "b": 8.944, "c": 7.066, "beta": 113.42}, "sites": [["Ca", "4e", 0, 0.3322, 0.25], ["Mg", "4a", 0, 0, 0], ["As", "4e", 0, 0.6787, 0.25], ["O", "8f", 0.1133, 0.2152, 0.6203], ["O", "8f", 0.179, 0.438, 0.9231], ["F", "4e", 0, 0.0818, 0.25]], "relaxed_in": "r²SCAN", "starting_structure": "a calculated one from the Materials Project"}, "ground_state": {"method": "r²SCAN", "program": "dft", "energy_above_hull_meV_per_atom": 0, "magnetic_order": "none"}, "notes_on_the_results": {"notes": ["Every transition is moved up by 1.20 eV, which makes the least direct gap 6.32 eV, as in HSE06. That is also its band gap.", "The transition across r²SCAN's least direct gap, at Γ, is forbidden or nearly so: its Kane energy 2|p|²/m is under 0.01 eV. The first transition at that point whose mean Kane energy is 1 eV or more lies 0.43 eV higher.", "Direct absorption that is under 1 per μm, but can still matter in a thick piece, begins at the least direct gap of 6.32 eV.", "Some polarisation reaches 1 per μm at 6.49 eV, and at 6.84 eV all of them do, a spread of 0.35 eV. The first polarisation lies at 43° from c and the last along b, 90° apart.", "Up to 13 eV, the mean ε₂, smoothed, has peaks of 3.2 at 9.5 eV and 3.4 at 11.8 eV.", "The remaining notes are on the crystal's structure and ground state.", "The crystal's relaxation began in space group Cc with 16 atoms in the primitive cell, and ended within 0.03 Å of the higher symmetry of space group C2/c."]}, "run_times": {"this_property": ["HSE06 single point (16 atoms, 30 k-points): 9 s on 16 vCPUs (AMD EPYC).", "r²SCAN single point with independent-particle optics, 2 runs (16 atoms, 100 k-points): 21 s (1 k-point for the optics, 39 empty bands) and 4.5 min (55 empty bands) on 4 vCPUs (AMD EPYC).", "Together these used 22 vCPU-minutes."]}}